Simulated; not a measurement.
{"formula": "DyZnPO", "space_group": "R-3m", "property": "electronic permittivity and Born charges", "method": {"name": "HSE06 perturbation theory, with the ions held, on the structure from r²SCAN", "program": "our DFT code", "known_error": "In our tests of HSE06 on 19 crystals without moments, the electronic permittivity was typically 2% from the measured one, and at worst 35% too low, but no tested crystal had 4f in the core."}, "notes": ["The indices and the reflectance, at normal incidence, hold well below the gap and above the vibrations, and the polarisability is by Clausius and Mossotti's relation. A single permittivity is a mean over directions, and the single index and the reflectance follow from the mean electronic permittivity. The principal indices are listed lowest first, and the birefringence is their spread.", "Tensors have x along a and y in the plane of a and b, and a Born tensor is that of the atom at its site's listed position, with a row for each direction of the field.", "The structure's stability wasn't tested in HSE06.", "The remaining notes are on the crystal's structure and ground state.", "Dy is calculated as trivalent, with its 4f electrons held in the core, so their moment and levels are left out. Its PAW file is pslibrary's, regenerated with an added f projector that was set by agreement with VASP.", "The gap in r²SCAN is typically 20 to 30% too narrow, by our tests."], "caution": "Some of these results are doubtful; see the notes after them.", "values": {"electronic_permittivity": 7.2, "refractive_index": 2.68, "principal_refractive_indices": [2.598, 2.726, 2.726], "birefringence": 0.129, "reflectance_below_the_gap": 0.209, "electronic_polarisability_Å3_per_formula_unit": 10.5, "electronic_permittivity_tensor": [[7.43, 0, 0], [0, 7.43, 0], [0, 0, 6.75]], "born_charges_e": [{"site": "Dy", "mean": 4.23, "tensor": [[3.72, 0, 0], [0, 3.72, 0], [0, 0, 5.24]]}, {"site": "Zn", "mean": 1.64, "tensor": [[1.83, 0, 0], [0, 1.83, 0], [0, 0, 1.25]]}, {"site": "P", "mean": -2.75, "tensor": [[-2.87, 0, 0], [0, -2.87, 0], [0, 0, -2.51]]}, {"site": "O", "mean": -3.11, "tensor": [[-2.68, 0, 0], [0, -2.68, 0], [0, 0, -3.98]]}]}, "structure": {"cell": {"a": 3.869, "c": 30.236}, "sites": [["Dy", "6c", 0, 0, 0.1203], ["Zn", "6c", 0, 0, 0.3037], ["P", "6c", 0, 0, 0.3879], ["O", "6c", 0, 0, 0.1945]], "relaxed_in": "r²SCAN", "starting_structure": "a calculated one from the Materials Project"}, "ground_state": {"method": "r²SCAN", "program": "our DFT code", "energy_above_hull_meV_per_atom": 0, "magnetic_order_without_4f_moments": "none"}, "notes_on_the_results": {"notes": ["The field's k-mesh was a little too coarse. So HSE06's response is corrected by two thirds of the change that r²SCAN shows from that mesh to a converged one, since HSE06's electronic permittivity changed by about that share in our tests. Uncorrected, the mean electronic permittivity is 7.02.", "The remaining notes are on the crystal's structure and ground state.", "Learned potentials relaxed some other structures of this formula and put them higher, and DFT didn't calculate them, so one may still be lower."]}, "run_times": {"this_property": ["Our DFT code, HSE06 single point (8 atoms, 49 k-points): 24 s on 16 vCPUs (AMD EPYC).", "Our DFT code, HSE06 DFPT permittivity and Born charges with their ground state (8 atoms, 49 k-points): 6.6 min on 16 vCPUs (AMD EPYC).", "Our DFT code, r²SCAN DFPT permittivity and Born charges with their ground state (8 atoms, 49 k-points): 71 s on 4 vCPUs (AMD EPYC).", "Our DFT code, r²SCAN DFPT permittivity and Born charges with their ground state (8 atoms, 121 k-points, 864-point k-mesh for the field's response in a reduced basis, 2,560-point k-mesh for the sum of the electric susceptibility): 4.5 min on 16 vCPUs (AMD EPYC).", "Together these used 3.1 vCPU-hours."]}}